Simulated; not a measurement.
{"material": "amorphous Be₀.₆Mg₀.₄O₀.₇₃N₀.₁₈ on monolayer MoS₂", "family": "amorphous insulators on monolayer channels", "design": {"channel": "MoS2", "host": "Be", "guest": "Mg", "share": 0.4, "nitrogen": 0.2}, "what": "one periodic stack of amorphous Be₀.₆Mg₀.₄O₀.₇₃N₀.₁₈ and monolayer MoS₂, with two interfaces", "formula": "Be51Mg34Mo12H8N16O65S24", "method": "A stack is periodic, with one perfect trigonal prismatic sheet of 12 formula units between the two faces of a film of the insulator. The film was melted and quenched alone by the learned potential PET-MAD, with every mass set to 25 u, and four hydrogens on each face, which extra anions balance (two H₂O in an oxide). Restraints kept it within 21 Å, the anions apart, and each hydrogen on an anion near its face. That potential, with D3's dispersion, laid the sheet on the film and set the stack's height. Then r²SCAN+rVV10 relaxed its atoms for up to about eight steps at Γ, and r²SCAN at one other k-point lined up the sheet and the film's middle by the potentials at their atoms. The insulator's edges are medians over 6 cells of the glass alone, which PET-MAD quenched and r²SCAN relaxed. They are from PBE0 with 1/ε∞ of exact exchange, in one snapshot of PET-MAD's zero-point and 300 K vibrations. The sheet is cut from the 2H crystal, as r²SCAN+rVV10 relaxes that. Its edges are the free sheet's in HSE06, each moved as spin–orbit coupling moves r²SCAN's. The code is our DFT code, but for the crystal, the spin–orbit shifts and the glass's ε∞, which are VASP's.", "check_against_measurements": {"summary": "This method failed its check, against 20 barriers for holes by photoemission on MoS₂ and WS₂ of one or more layers. A change of insulator was 1.31 eV off (root mean square), where 0.5 was allowed and predicting no change gives 1.28. The values were 1.0 eV off, and the worst, one each of TiO₂ and ZnO, 2.5 eV. Three changes of channel on silica were 0.95 eV off, against 0.57. Six conduction edges by internal photoemission were from 0.4 eV too low to 1.4 eV too high. These figures are from before hydrogen was tethered to the anions in the melt. The channel's gap, which the barrier for electrons subtracts, is unchecked, as are the density, the permittivity and the bonds.", "properties": {}}, "caveats": ["The barriers rest on the dipoles of the film's faces, which the potential and the assumed amount of hydrogen set, and the standard errors leave that out. The potential feels no long-range field, and nothing keeps a film unpolarised. So a stack's barriers are for the film's middle, between faces whose own can differ by 2 eV. An insulator that is grown on a sheet may meet it quite differently, and its screening of the sheet's gap isn't included.", "A stack has a gap if r²SCAN gives it over 0.3 eV at its one k-point. The others are averaged in, and the mean is unsound if they are the majority.", "By our own rule, a cell is partly crystallised if its cations' strongest Bragg peak is over half a perfect crystal's. Glassy ones have 0.15 to 0.4 of it, and some lie between.", "The hybrid's gaps of these glasses can miss those of real films by about 2 eV either way. Silica's is 9.9 eV against a measured 8.9 (Afanas'ev and Stesmans, 2000).", "The quick quench leaves defects in some films, such as molecules of water, or silicon with under four anions."], "this_stack": {"electron_barrier_ev": 3.116, "hole_barrier_ev": 0.172, "r2scan_gap_at_one_k_point_ev": 0.855}, "mean_of_all_stacks": {"electron_barrier_ev": 3.146, "hole_barrier_ev": 0.142, "percent_with_a_gap": 62.5}, "partly_crystallised": false, "strongest_bragg_peak_of_the_cations": 0.154, "closest_pair_across_without_hydrogen": {"atoms": "S–O", "angstrom": 2.93}, "hydrogens_on_no_anion": 0, "quench_ps": 15.3, "structure_from_learned_potential": {"lattice_angstrom": [[11.0, 0.0, 0.0], [-5.5, 9.526, 0.0], [0.0, 0.0, 25.641]], "sites_fractional": [["Mo", 0.1847, 0.7035, 0.0668], ["S", 0.8507, 0.3709, 0.0058], ["S", 0.852, 0.3693, 0.1273], ["Mo", 0.3521, 0.0377, 0.0667], ["S", 0.0175, 0.7035, 0.0069], ["S", 0.0179, 0.7022, 0.1279], ["Mo", 0.1841, 0.2034, 0.0655], ["S", 0.8538, 0.869, 0.0077], ["S", 0.8507, 0.8704, 0.1281], ["Mo", 0.3508, 0.5383, 0.0652], ["S", 0.0169, 0.2018, 0.0051], ["S", 0.0185, 0.2031, 0.1258], ["Mo", 0.5186, 0.8705, 0.0662], ["S", 0.1839, 0.538, 0.005], ["S", 0.1846, 0.5362, 0.1266], ["Mo", 0.5183, 0.3706, 0.0661], ["S", 0.1836, 0.0347, 0.0062], ["S", 0.1865, 0.041, 0.1275], ["Mo", 0.6844, 0.7032, 0.0671], ["S", 0.3516, 0.3702, 0.0049], ["S", 0.3492, 0.3725, 0.125], ["Mo", 0.851, 0.0354, 0.0666], ["S", 0.5197, 0.7052, 0.0057], ["S", 0.5154, 0.7031, 0.1263], ["Mo", 0.6849, 0.2031, 0.0666], ["S", 0.3511, 0.8703, 0.0059], ["S", 0.3533, 0.8721, 0.1266], ["Mo", 0.8505, 0.5362, 0.0672], ["S", 0.5185, 0.2035, 0.0058], ["S", 0.5188, 0.2048, 0.1273], ["Mo", 0.0181, 0.8696, 0.0681], ["S", 0.6855, 0.5376, 0.0062], ["S", 0.6831, 0.5358, 0.1276], ["Mo", 0.018, 0.3699, 0.0659], ["S", 0.6852, 0.0366, 0.0058], ["S", 0.6845, 0.0363, 0.127], ["Be", 0.3145, 0.662, 0.5533], ["O", 0.3671, 0.3081, 0.2393], ["O", 0.2275, 0.3258, 0.6124], ["O", 0.6889, 0.485, 0.8599], ["O", 0.6977, 0.094, 0.3775], ["O", 0.7506, 0.2597, 0.882], ["O", 0.3232, 0.7308, 0.2377], ["N", 0.7577, 0.867, 0.8913], ["Be", 0.9474, 0.5497, 0.5005], ["Mg", 0.4679, 0.349, 0.3178], ["Mg", 0.4587, 0.6854, 0.2689], ["O", 0.894, 0.3614, 0.7025], ["Be", 0.7277, 0.8235, 0.7639], ["O", 0.2227, 0.7331, 0.5587], ["Be", 0.3944, 0.961, 0.7408], ["Mg", 0.9003, 0.7848, 0.4831], ["O", 0.7715, 0.8419, 0.3246], ["Mg", 0.2289, 0.0834, 0.2445], ["O", 0.2278, 0.927, 0.5001], ["Be", 0.9622, 0.8835, 0.6267], ["O", 0.7695, 0.8504, 0.7051], ["O", 0.5486, 0.2874, 0.6568], ["Be", 0.5073, 0.1906, 0.5015], ["Mg", 0.7082, 0.5131, 0.7832], ["O", 0.0103, 0.3126, 0.2315], ["Be", 0.6917, 0.6879, 0.2982], ["N", 0.2584, 0.103, 0.4111], ["O", 0.342, 0.1328, 0.3075], ["O", 0.4697, 0.8704, 0.741], ["Mg", 0.6781, 0.6543, 0.8714], ["O", 0.4654, 0.7923, 0.3341], ["O", 0.9258, 0.5495, 0.6213], ["O", 0.176, 0.4565, 0.7034], ["Be", 0.0498, 0.4929, 0.3457], ["O", 0.9327, 0.6658, 0.3502], ["Mg", 0.972, 0.697, 0.6823], ["Be", 0.0614, 0.0806, 0.3118], ["Mg", 0.297, 0.5274, 0.4506], ["Be", 0.7526, 0.8927, 0.2667], ["O", 0.0252, 0.3852, 0.6175], ["O", 0.772, 0.3602, 0.7886], ["O", 0.3413, 0.4005, 0.7801], ["O", 0.8047, 0.4788, 0.2521], ["Be", 0.6866, 0.9352, 0.8515], ["O", 0.939, 0.5437, 0.4389], ["N", 0.9402, 0.152, 0.691], ["O", 0.3173, 0.2449, 0.7079], ["N", 0.0679, 0.1777, 0.3584], ["O", 0.7827, 0.5649, 0.7118], ["Mg", 0.9278, 0.1162, 0.775], ["Be", 0.7202, 0.2368, 0.3524], ["O", 0.4746, 0.3046, 0.4694], ["Be", 0.2718, 0.4627, 0.6538], ["Be", 0.8472, 0.9843, 0.67], ["O", 0.4487, 0.4512, 0.5568], ["Be", 0.35, 0.8811, 0.2333], ["Be", 0.3425, 0.2882, 0.4328], ["Mg", 0.1955, 0.333, 0.2354], ["N", 0.6513, 0.7335, 0.2447], ["Mg", 0.4175, 0.3495, 0.6302], ["Mg", 0.6823, 0.6562, 0.6781], ["O", 0.7669, 0.8375, 0.5205], ["Be", 0.292, 0.4243, 0.5634], ["Be", 0.9791, 0.677, 0.4072], ["Mg", 0.2926, 0.7226, 0.3786], ["O", 0.2383, 0.495, 0.525], ["Mg", 0.0972, 0.7753, 0.3034], ["O", 0.281, 0.8765, 0.3443], ["Be", 0.5904, 0.2464, 0.6039], ["Be", 0.6034, 0.1156, 0.8768], ["O", 0.6113, 0.7188, 0.611], ["O", 0.3243, 0.6082, 0.6181], ["O", 0.507, 0.2243, 0.7613], ["N", 0.8861, 0.3695, 0.3496], ["Mg", 0.5513, 0.6571, 0.5392], ["O", 0.1713, 0.5165, 0.3839], ["O", 0.9, 0.2789, 0.4455], ["Mg", 0.1764, 0.4342, 0.7817], ["Be", 0.9415, 0.1554, 0.2451], ["O", 0.9291, 0.419, 0.5289], ["N", 0.7797, 0.0483, 0.259], ["Be", 0.9046, 0.4016, 0.5896], ["Be", 0.6294, 0.9747, 0.7515], ["Mg", 0.7633, 0.4115, 0.6655], ["N", 0.4521, 0.5229, 0.6789], ["O", 0.3584, 0.02, 0.6932], ["O", 0.7673, 0.7447, 0.4248], ["Mg", 0.5859, 0.5693, 0.4019], ["O", 0.6327, 0.8974, 0.4411], ["Be", 0.1471, 0.1676, 0.4085], ["Mg", 0.0057, 0.1951, 0.6074], ["Be", 0.4853, 0.7676, 0.469], ["Be", 0.9029, 0.6468, 0.5838], ["Be", 0.2663, 0.2409, 0.7694], ["Be", 0.8517, 0.9947, 0.5486], ["Be", 0.434, 0.1851, 0.7029], ["Mg", 0.9097, 0.2004, 0.3783], ["Mg", 0.0503, 0.3255, 0.4975], ["O", 0.5189, 0.6388, 0.4616], ["O", 0.2032, 0.8873, 0.2323], ["O", 0.4848, 0.6098, 0.8792], ["O", 0.2834, 0.4998, 0.2812], ["Be", 0.219, 0.5954, 0.266], ["Be", 0.4715, 0.3465, 0.5269], ["O", 0.5661, 0.9644, 0.8677], ["Mg", 0.458, 0.5925, 0.8056], ["Be", 0.6904, 0.7985, 0.4601], ["Mg", 0.9166, 0.8362, 0.3683], ["Be", 0.1842, 0.9591, 0.4474], ["O", 0.9725, 0.3278, 0.802], ["Mg", 0.7705, 0.4808, 0.3275], ["Mg", 0.3824, 0.89, 0.5053], ["Mg", 0.3022, 0.6814, 0.7193], ["Be", 0.4378, 0.1242, 0.8113], ["O", 0.7409, 0.2784, 0.5991], ["O", 0.3047, 0.6349, 0.7949], ["Mg", 0.9246, 0.4035, 0.263], ["O", 0.9119, 0.1488, 0.5342], ["O", 0.0834, 0.9509, 0.321], ["Be", 0.8993, 0.3728, 0.7603], ["N", 0.965, 0.6882, 0.5283], ["Mg", 0.4778, 0.1709, 0.4089], ["Be", 0.8417, 0.3127, 0.8354], ["Be", 0.2373, 0.0271, 0.3503], ["N", 0.0789, 0.9092, 0.6658], ["Mg", 0.7792, 0.2226, 0.5142], ["O", 0.6334, 0.5511, 0.3279], ["Be", 0.6482, 0.2318, 0.759], ["Be", 0.4161, 0.8964, 0.315], ["Mg", 0.4058, 0.8365, 0.821], ["Be", 0.4715, 0.6389, 0.637], ["O", 0.3439, 0.7409, 0.4482], ["Be", 0.8202, 0.1926, 0.699], ["Mg", 0.1132, 0.0809, 0.703], ["O", 0.3497, 0.9704, 0.7976], ["N", 0.1134, 0.1209, 0.7823], ["Be", 0.2138, 0.8954, 0.6758], ["O", 0.398, 0.4014, 0.3834], ["Be", 0.3843, 0.4089, 0.7213], ["O", 0.0918, 0.5828, 0.294], ["O", 0.681, 0.1292, 0.7294], ["Mg", 0.2251, 0.3878, 0.3507], ["Be", 0.9075, 0.402, 0.4152], ["N", 0.5665, 0.1037, 0.4742], ["Be", 0.1333, 0.7857, 0.5302], ["Be", 0.6375, 0.0429, 0.4353], ["Be", 0.7645, 0.8065, 0.593], ["O", 0.5126, 0.1863, 0.8628], ["O", 0.4964, 0.2375, 0.5574], ["Be", 0.4846, 0.136, 0.3013], ["O", 0.0407, 0.8327, 0.4269], ["Be", 0.0265, 0.3582, 0.6771], ["N", 0.8844, 0.9701, 0.6081], ["O", 0.467, 0.7751, 0.5313], ["Mg", 0.1352, 0.6088, 0.6202], ["O", 0.6602, 0.6706, 0.7898], ["O", 0.0724, 0.1238, 0.2523], ["Be", 0.6505, 0.3343, 0.8705], ["N", 0.5937, 0.2614, 0.3409], ["N", 0.486, 0.0082, 0.2664], ["N", 0.732, 0.9569, 0.7918], ["Mg", 0.6544, 0.9021, 0.3615], ["O", 0.1754, 0.733, 0.6845], ["Be", 0.6382, 0.0388, 0.2545], ["O", 0.8387, 0.7217, 0.615], ["O", 0.2016, 0.295, 0.4519], ["H", 0.1465, 0.8334, 0.2029], ["H", 0.6475, 0.6984, 0.2081], ["H", 0.4296, 0.3556, 0.2107], ["H", 0.7563, 0.4833, 0.2219], ["H", 0.1064, 0.0498, 0.8091], ["H", 0.4219, 0.5724, 0.9081], ["H", 0.7271, 0.8694, 0.9284], ["H", 0.8642, 0.9266, 0.892]]}, "structure_after_r2scan": {"lattice_angstrom": [[11.0, 0.0, 0.0], [-5.5, 9.526, 0.0], [0.0, 0.0, 25.641]], "sites_fractional": [["Mo", 0.2621, 0.7628, 0.0571], ["S", 0.9275, 0.4293, 0.9954], ["S", 0.9286, 0.4307, 0.1176], ["Mo", 0.4282, 0.0966, 0.057], ["S", 0.0956, 0.7635, 0.996], ["S", 0.0936, 0.7608, 0.1172], ["Mo", 0.2619, 0.2627, 0.0565], ["S", 0.9302, 0.9314, 0.9981], ["S", 0.929, 0.9303, 0.1194], ["Mo", 0.428, 0.5973, 0.0566], ["S", 0.0938, 0.262, 0.9961], ["S", 0.0976, 0.2656, 0.1175], ["Mo", 0.5956, 0.9315, 0.058], ["S", 0.2615, 0.597, 0.9955], ["S", 0.261, 0.5953, 0.1177], ["Mo", 0.5954, 0.431, 0.0563], ["S", 0.2617, 0.0955, 0.9957], ["S", 0.2614, 0.0959, 0.1175], ["Mo", 0.7615, 0.7644, 0.0581], ["S", 0.4277, 0.4298, 0.9955], ["S", 0.4292, 0.4315, 0.1166], ["Mo", 0.9282, 0.0971, 0.0583], ["S", 0.5948, 0.7654, 0.9972], ["S", 0.5935, 0.7635, 0.1185], ["Mo", 0.7623, 0.2635, 0.0569], ["S", 0.4293, 0.9303, 0.9965], ["S", 0.4274, 0.93, 0.1186], ["Mo", 0.9274, 0.5959, 0.0563], ["S", 0.5954, 0.2633, 0.9961], ["S", 0.5953, 0.2644, 0.1178], ["Mo", 0.0956, 0.9298, 0.0574], ["S", 0.7614, 0.5997, 0.9957], ["S", 0.761, 0.5957, 0.1179], ["Mo", 0.0948, 0.4303, 0.0565], ["S", 0.7622, 0.096, 0.9966], ["S", 0.762, 0.0984, 0.119], ["Be", 0.2969, 0.6466, 0.5521], ["O", 0.2886, 0.2546, 0.213], ["O", 0.2135, 0.3126, 0.6174], ["O", 0.6762, 0.4717, 0.8642], ["O", 0.682, 0.0798, 0.3798], ["O", 0.743, 0.2497, 0.8863], ["O", 0.3042, 0.7225, 0.2362], ["N", 0.7657, 0.859, 0.89], ["Be", 0.9315, 0.5398, 0.5021], ["Mg", 0.453, 0.3373, 0.3347], ["Mg", 0.4341, 0.668, 0.268], ["O", 0.8803, 0.3499, 0.7059], ["Be", 0.7179, 0.8125, 0.7668], ["O", 0.2067, 0.7196, 0.5597], ["Be", 0.3823, 0.9473, 0.7466], ["Mg", 0.8884, 0.7795, 0.4848], ["O", 0.7529, 0.8267, 0.3229], ["Mg", 0.1931, 0.0671, 0.2461], ["O", 0.2139, 0.9139, 0.4988], ["Be", 0.9533, 0.8748, 0.6297], ["O", 0.7592, 0.8398, 0.7082], ["O", 0.5373, 0.2747, 0.6619], ["Be", 0.49, 0.1774, 0.5071], ["Mg", 0.697, 0.5003, 0.7866], ["O", 0.9641, 0.285, 0.2245], ["Be", 0.6693, 0.6674, 0.3013], ["N", 0.2429, 0.0979, 0.4111], ["O", 0.3238, 0.1434, 0.3052], ["O", 0.4577, 0.8573, 0.7466], ["Mg", 0.6679, 0.6426, 0.8743], ["O", 0.4522, 0.7784, 0.3334], ["O", 0.9162, 0.5413, 0.6236], ["O", 0.163, 0.4451, 0.7068], ["Be", 0.0249, 0.4834, 0.3415], ["O", 0.9179, 0.6568, 0.35], ["Mg", 0.9613, 0.6873, 0.6845], ["Be", 0.0272, 0.0663, 0.3112], ["Mg", 0.2927, 0.5039, 0.4523], ["Be", 0.7222, 0.8641, 0.2639], ["O", 0.0113, 0.3738, 0.6204], ["O", 0.7604, 0.3486, 0.7926], ["O", 0.3331, 0.389, 0.7838], ["O", 0.7589, 0.4443, 0.2534], ["Be", 0.6809, 0.9241, 0.8551], ["O", 0.9216, 0.5354, 0.4398], ["N", 0.9274, 0.1424, 0.694], ["O", 0.308, 0.2335, 0.7114], ["N", 0.0475, 0.1655, 0.359], ["O", 0.7721, 0.5539, 0.7153], ["Mg", 0.9155, 0.1036, 0.777], ["Be", 0.6978, 0.2218, 0.3563], ["O", 0.45, 0.2873, 0.4746], ["Be", 0.2595, 0.4476, 0.6586], ["Be", 0.8365, 0.9746, 0.6731], ["O", 0.4352, 0.443, 0.5615], ["Be", 0.328, 0.8727, 0.237], ["Be", 0.3182, 0.2699, 0.4388], ["Mg", 0.1511, 0.3096, 0.23], ["N", 0.6239, 0.6991, 0.246], ["Mg", 0.4016, 0.3317, 0.6335], ["Mg", 0.6708, 0.6456, 0.6815], ["O", 0.7555, 0.8308, 0.5228], ["Be", 0.28, 0.4267, 0.5712], ["Be", 0.964, 0.6689, 0.4077], ["Mg", 0.2786, 0.7063, 0.3797], ["O", 0.225, 0.4823, 0.526], ["Mg", 0.0838, 0.7672, 0.3044], ["O", 0.2627, 0.8541, 0.3439], ["Be", 0.5769, 0.2345, 0.6084], ["Be", 0.5963, 0.1039, 0.8812], ["O", 0.6003, 0.7122, 0.6146], ["O", 0.311, 0.5841, 0.6165], ["O", 0.4945, 0.2128, 0.767], ["N", 0.863, 0.3565, 0.3491], ["Mg", 0.5413, 0.6502, 0.5434], ["O", 0.1459, 0.5042, 0.3784], ["O", 0.8873, 0.2733, 0.4469], ["Mg", 0.1647, 0.4191, 0.7854], ["Be", 0.9, 0.1283, 0.2401], ["O", 0.9145, 0.4106, 0.5311], ["N", 0.7402, 0.0131, 0.2509], ["Be", 0.8921, 0.3923, 0.592], ["Be", 0.6176, 0.9636, 0.7557], ["Mg", 0.7531, 0.4027, 0.6678], ["N", 0.4393, 0.5123, 0.6826], ["O", 0.3486, 0.0075, 0.6989], ["O", 0.7556, 0.7444, 0.4254], ["Mg", 0.576, 0.5658, 0.4074], ["O", 0.6144, 0.8843, 0.4436], ["Be", 0.1258, 0.1584, 0.4103], ["Mg", 0.9939, 0.1847, 0.61], ["Be", 0.4703, 0.7523, 0.4717], ["Be", 0.8912, 0.6379, 0.5864], ["Be", 0.2573, 0.2299, 0.7721], ["Be", 0.8391, 0.9855, 0.5517], ["Be", 0.423, 0.1726, 0.7077], ["Mg", 0.893, 0.1933, 0.3805], ["Mg", 0.0365, 0.3155, 0.5001], ["O", 0.5127, 0.6293, 0.4668], ["O", 0.1848, 0.8807, 0.2309], ["O", 0.4773, 0.6081, 0.8815], ["O", 0.2527, 0.4798, 0.2754], ["Be", 0.1942, 0.5832, 0.2619], ["Be", 0.4527, 0.3347, 0.5318], ["O", 0.5611, 0.9523, 0.8739], ["Mg", 0.4485, 0.5816, 0.8075], ["Be", 0.6787, 0.7925, 0.4638], ["Mg", 0.9013, 0.8279, 0.3681], ["Be", 0.1686, 0.9487, 0.4469], ["O", 0.9618, 0.3183, 0.8054], ["Mg", 0.7532, 0.4676, 0.3302], ["Mg", 0.368, 0.8769, 0.5076], ["Mg", 0.2898, 0.67, 0.7248], ["Be", 0.4268, 0.1118, 0.817], ["O", 0.7279, 0.2701, 0.6023], ["O", 0.2922, 0.6209, 0.7998], ["Mg", 0.894, 0.3854, 0.2606], ["O", 0.8952, 0.139, 0.5373], ["O", 0.0689, 0.9473, 0.3193], ["Be", 0.8878, 0.3625, 0.7636], ["N", 0.9493, 0.679, 0.5299], ["Mg", 0.4572, 0.1491, 0.4158], ["Be", 0.8331, 0.3032, 0.8391], ["Be", 0.2163, 0.0427, 0.3495], ["N", 0.0717, 0.8995, 0.6679], ["Mg", 0.7642, 0.2135, 0.5166], ["O", 0.6159, 0.536, 0.3347], ["Be", 0.6359, 0.221, 0.7629], ["Be", 0.4007, 0.8841, 0.317], ["Mg", 0.3975, 0.8238, 0.8271], ["Be", 0.4594, 0.6252, 0.6392], ["O", 0.3288, 0.7177, 0.4489], ["Be", 0.8059, 0.181, 0.7026], ["Mg", 0.1029, 0.0702, 0.7055], ["O", 0.3399, 0.9574, 0.8037], ["N", 0.1028, 0.112, 0.7853], ["Be", 0.2054, 0.8846, 0.6794], ["O", 0.3743, 0.4048, 0.391], ["Be", 0.3771, 0.3977, 0.7251], ["O", 0.0618, 0.5663, 0.2873], ["O", 0.6678, 0.1174, 0.7339], ["Mg", 0.2018, 0.3774, 0.3481], ["Be", 0.8955, 0.3957, 0.4159], ["N", 0.5495, 0.091, 0.478], ["Be", 0.1186, 0.7744, 0.531], ["Be", 0.6209, 0.0296, 0.4382], ["Be", 0.7545, 0.7972, 0.5977], ["O", 0.5032, 0.1724, 0.8686], ["O", 0.4801, 0.2267, 0.5628], ["Be", 0.4602, 0.1283, 0.3042], ["O", 0.0251, 0.8251, 0.4266], ["Be", 0.0122, 0.3444, 0.6802], ["N", 0.8742, 0.9606, 0.6112], ["O", 0.4514, 0.7628, 0.5333], ["Mg", 0.1249, 0.5966, 0.6226], ["O", 0.6511, 0.6591, 0.7931], ["O", 0.0306, 0.1035, 0.2524], ["Be", 0.6404, 0.3218, 0.875], ["N", 0.5668, 0.2417, 0.3485], ["N", 0.4613, 0.0003, 0.2692], ["N", 0.7209, 0.9446, 0.7953], ["Mg", 0.6391, 0.887, 0.3638], ["O", 0.1675, 0.7219, 0.6871], ["Be", 0.6071, 0.0194, 0.2543], ["O", 0.8271, 0.7111, 0.6189], ["O", 0.1768, 0.2745, 0.4557], ["H", 0.1317, 0.8248, 0.2011], ["H", 0.6147, 0.6563, 0.2103], ["H", 0.3822, 0.3089, 0.2002], ["H", 0.7327, 0.4853, 0.2257], ["H", 0.0985, 0.0482, 0.815], ["H", 0.4075, 0.5612, 0.9077], ["H", 0.7748, 0.8884, 0.9278], ["H", 0.8655, 0.9, 0.8767]]}, "definitions": "The barrier for holes is the channel's valence edge less the insulator's, and that for electrons is the insulator's conduction edge less the channel's. By our own rule, the glass's valence edge passes over one filled level for every 20 anions, which in oxides usually puts it 0.2 to 0.7 eV under the highest, and with nitrogen can put it further. Its conduction edge passes over up to as many empty levels that are spread over fewer than ten atoms.", "run_times": ["r²SCAN and HSE06 on the channel in our DFT code, 2 runs (3 to 12 atoms): 8 to 30 s each on 16 vCPUs (AMD EPYC, Intel Xeon).", "melt, quench and vibrations of the glass with PET-MAD, 6 runs (147 atoms): 3,149 to 3,360 s each on 4 vCPUs (AMD EPYC).", "r²SCAN relaxation of the glass in our DFT code, 6 runs (147 atoms): 102 to 812 s each on 16 vCPUs (AMD EPYC, Intel Xeon).", "levels of the glass in our DFT code, once with HSE06 and twice with dielectric-dependent PBE0, 6 runs (147 atoms): 258 to 689 s each on 16 vCPUs (AMD EPYC, Intel Xeon).", "melt and quench of the film with PET-MAD, 16 runs (174 atoms): 2,611 to 4,003 s each on 4 vCPUs (AMD EPYC).", "relaxation of the sheet on the film with PET-MAD and D3, 16 runs (210 atoms): 623 to 987 s each on 4 vCPUs (AMD EPYC).", "r²SCAN+rVV10 relaxation of the stack in our DFT code, 16 runs (210 atoms): 82 to 425 s each on 16 vCPUs (AMD EPYC, Intel Xeon)."]}